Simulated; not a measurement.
{"formula": "YRu2BC", "space_group": "Cmcm", "property": "orbital make-up of the electronic states", "method": {"name": "r²SCAN, with Löwdin's projections of the states", "program": "our DFT code", "known_error": "In our tests on 61 crystals, our DFT code and VASP agreed within 0.05 eV on a centre and 1 point on a share nine times in ten, but another choice of orbitals often changes a share by 10 to 60% of itself, and typically moves a centre by 0.1 eV, or by 0.3 for an early metal's d and 0.7 for a metal's p."}, "notes": ["Our DFT code projects the states on free atoms' orbitals, made orthogonal by Löwdin's method, and our own script averages over energy, so counts and shares are approximate.", "A shell's centre is the mean energy of the middle 80% of its filled states, over all its element's atoms, and its marks are the means around their 10% and 90% points. Its count includes its share of the bonds, so a formally empty shell has one too.", "Energies are from the Fermi level, and states are counted down to −12 eV, or −17 for Y 4d, B 2p and C 2p. A shell may have gaps between its marks, so its centre is a mean and needn't be a level. Weight in a distant band can pull a mark far out, and the centre too.", "Densities of states are of both spins, and are converged to about 5%, except beside narrow peaks and in dips. Those at the Fermi level are averaged over about 0.1 eV, so beside a steep edge they take in its tail.", "The rest of the states lies in shells that aren't named, such as most elements' outer s, or in no orbital, as between the atoms. Most metals' empty p shells aren't projected on, so their neighbours' counts and shares take in part of that weight.", "The d shell of Y is wide enough to take in part of the neighbours' states, so its weight in the filled states and at the Fermi level can be too high."], "values": {"filled_shells": {"Y 4d": {"electrons_per_atom": 2.0, "centre_eV": null, "lower_mark_eV": null, "upper_mark_eV": -0.5}, "Ru 4d": {"electrons_per_atom": 7.1, "centre_eV": -3.4, "lower_mark_eV": -6.2, "upper_mark_eV": -0.7}, "B 2p": {"electrons_per_atom": 2.4, "centre_eV": -3.66, "lower_mark_eV": -5.6, "upper_mark_eV": -1.0}, "C 2p": {"electrons_per_atom": 3.1, "centre_eV": -4.39, "lower_mark_eV": -5.8, "upper_mark_eV": -1.6}}, "states_at_the_fermi_level_per_eV_per_atom": 0.7, "mean_states_per_eV_per_atom_in_ranges_from_the_fermi_level": {"−1.5 to 0 eV": 0.58, "−0.3 to 0 eV": 0.7, "0 to 0.3 eV": 0.58, "0 to 1.5 eV": 0.44}, "shares_at_the_fermi_level_percent": {"Ru 4d": 62, "Y 4d": 15, "B 2p": 10, "C 2p": 6, "the rest": 7}, "states_at_the_fermi_level_per_eV_per_atom_of_its_element": {"Y 4d": 0.54, "Ru 4d": 1.08, "B 2p": 0.34, "C 2p": 0.21}}, "structure": {"cell": {"a": 3.562, "b": 10.712, "c": 6.967}, "sites": [["Y", "4c", 0, 0.4508, 0.25], ["Ru", "8f", 0, 0.1708, 0.0649], ["B", "4c", 0, 0.7242, 0.25], ["C", "4a", 0, 0, 0]], "relaxed_in": "r²SCAN", "starting_structure": "a calculated one, made by putting other elements into a structure from the Materials Project or the Crystallography Open Database and relaxing it with the learned potential PET-OMat"}, "ground_state": {"method": "r²SCAN", "program": "our DFT code", "energy_above_hull_meV_per_atom": 48, "magnetic_order": "none"}, "notes_on_the_results": {"notes": ["Part of Y 4d lies far down, among the s bands, which pull its lower mark down to −9.5 eV, and can pull its centre too, which comes out at −3.38 eV, so neither is given as a value.", "Within 1.5 eV of the Fermi level the density of states, per eV and atom and averaged over about 0.1 eV, is highest (0.76) at −0.05 eV. Within 1.5 eV of the Fermi level it is lowest (0.29) at +1.10 eV."]}, "run_times": {"this_property": ["Our DFT code, r²SCAN single point with density of states (10 atoms, 605 k-points, 3,610-point k-mesh for the density of states): 30 s on 16 vCPUs (AMD EPYC)."]}}